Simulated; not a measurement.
{"formula": "Ca3PbBr6Cl2", "space_group": "C2/m", "property": "relaxed structure and formation energy", "method": {"name": "r²SCAN+rVV10", "program": "dft"}, "notes": ["A learned potential took the relaxation's first steps, and DFT finished it. No distortion of lower symmetry was looked for, except any that an order of spins or orbitals brings, so the crystal may be unstable against one.", "The values with spin–orbit coupling rest on a further run, with no atom moved. All the others leave it out. In our tests on four compounds of Pb, formation energies lay 0.12 eV per atom below measured enthalpies on average without the coupling, and 0.03 below with it.", "The hull is built from a list of measured and predicted phases of these elements, in the same method. Most of those were relaxed by a learned potential and then loosely by DFT, which in a few left the potential's cell as it was.", "Without spin–orbit coupling, which lowers free atoms of Tl, Pb, Bi and Po, the cohesive energy is too high.", "A label such as Ca1 counts that element's sites, in the structure's order.", "The formation energy is relative to fcc Ca, fcc Pb, solid Br₂ and Cl₂ molecules.", "Our list of phases has no other structure of this formula, so none was compared.", "Without spin–orbit coupling, the gap in r²SCAN+rVV10 of a halide of Tl or Pb is typically about 10% too narrow.", "With spin–orbit coupling a gap in r²SCAN+rVV10 is usually too narrow, so it needn't be nearer the real one than the gap without."], "values": {"formation_energy_eV_per_atom": -2.079, "energy_above_hull_meV_per_atom": 36, "cohesive_energy_eV_per_atom": 3.85, "band_gap_eV": 4.08, "gap_is_direct": false, "least_direct_gap_eV": 4.11, "density_g_per_cm3": 3.85, "volume_Å3_per_atom": 31.51, "magnetic_order": "none", "formation_energy_with_spin_orbit_eV_per_atom": -2.054, "band_gap_with_spin_orbit_eV": 3.37, "least_direct_gap_with_spin_orbit_eV": 3.5, "dimensions_of_bonding": 3, "is_polar": false, "nearest_neighbours_Å": {"Ca–Cl": 2.79, "Ca–Br": 2.86, "Pb–Br": 2.99}, "neighbours": {"Ca1": "2 Cl at 2.80 Å and 4 Br at 2.90 Å [CaCl₂Br₄ octahedron, angles 84 to 96°]", "Ca2": "2 Cl at 2.79 Å and 4 Br (2 at 2.86 and 2 at 2.89 Å) [CaCl₂Br₄ octahedron, angles 84 to 96°]", "Pb": "6 Br (2 at 2.99 and 4 at 3.00 Å) [PbBr₆ octahedron]", "Br1": "2 Ca at 2.86 Å and 1 Pb at 2.99 Å", "Br2": "2 Ca at 2.89 and 2.90 Å and 1 Pb at 3.00 Å", "Cl": "3 Ca (2 at 2.79 and 1 at 2.80 Å)"}, "lowest_mixture_of_other_formulas": [{"formula": "CaBr2", "space_group": "R-3m", "share_of_atoms": 0.5, "formation_energy_eV_per_atom": -2.298, "structure_is_from": "Alexandria"}, {"formula": "PbBr2", "space_group": "Pnma", "share_of_atoms": 0.25, "formation_energy_eV_per_atom": -1.055, "structure_is_from": "the Materials Project"}, {"formula": "CaCl2", "space_group": "Pbca", "share_of_atoms": 0.25, "formation_energy_eV_per_atom": -2.808, "structure_is_by_analogy": true}], "energy_above_that_mixture_meV_per_atom": 36}, "structure": {"cell": {"a": 14.405, "b": 8.402, "c": 6.266, "beta": 94.19}, "sites": [["Ca", "2a", 0, 0, 0], ["Ca", "4f", 0.25, 0.25, 0.5], ["Pb", "2d", 0, 0.5, 0.5], ["Br", "4i", 0.3337, 0, 0.7578], ["Br", "8j", 0.0946, 0.2426, 0.7676], ["Cl", "4i", 0.1638, 0, 0.2704]], "relaxed_in": "r²SCAN+rVV10", "before_relaxation": {"source": "a calculated one from the Alexandria database", "space_group": "C2/m", "cell": {"a": 14.655, "b": 8.51, "c": 6.416, "beta": 94.17}, "sites": [["Ca", "2a", 0, 0, 0], ["Ca", "4f", 0.25, 0.25, 0.5], ["Pb", "2d", 0, 0.5, 0.5], ["Br", "4i", 0.3337, 0, 0.7491], ["Br", "8j", 0.0945, 0.2426, 0.7653], ["Cl", "4i", 0.1625, 0, 0.274]]}}, "notes_on_the_results": {"notes": ["Through its 4 Br and 2 Cl, Ca1 shares corners with 8 Ca (Ca–Cl/Br–Ca 129 to 136°) and 4 Pb. Through its 4 Br and 2 Cl, Ca2 shares edges with 2 Ca and 2 Pb, and corners with 4 Ca (Ca–Cl/Br–Ca 129 to 136°). Through its 6 Br, Pb shares edges with 4 Ca, and corners with 4 Ca.", "The CaBr₂ in the mixture lies 7 meV per atom below a measured form, which is in space group Pnnm (COD 4031227).", "The CaCl₂ in the mixture lies 10 meV per atom below a measured form, which is in space group Pnnm (COD 1011280).", "No moments survive from a start with parallel spins.", "The band gap is indirect, from the zone-boundary point k = (1, 0, −0.5) to the zone-boundary point k = (0, 0, 0.5). The least direct gap lies at the zone-boundary point k = (1, 0, −0.5). Here k is in the reciprocal axes of the conventional cell."], "on_the_method": {"known_error": "On compounds with a large volume per atom in our tests, it missed measured formation enthalpies by 0.06 eV per atom and volumes by 1.7% on average. Its competing phases and elements may have used any of our builds. Put on one zero, their energies agreed within 0.13 meV per atom in nine of ten, but about one magnetic run in fifty ended in another state."}}, "run_times": {"relaxation_and_ground_state": ["The learned potential PET-MAD, first guess at the structure, which DFT may not use (12 atoms): 20 s on 4 vCPUs (AMD EPYC).", "r²SCAN+rVV10 single point, 2 runs (12 atoms, 24 k-points): 13 s and 16 s (spin-polarised) on 4 vCPUs (Intel Xeon).", "r²SCAN+rVV10 single point (12 atoms, 120 k-points): 4 s on 16 vCPUs (AMD EPYC).", "r²SCAN+rVV10 relaxation (12 atoms, 24 k-points, 5 steps): 6 s on 16 vCPUs (Intel Xeon).", "r²SCAN+rVV10 single point with band energies, 2 runs (12 atoms, 24 k-points): 8 s (bands at 29 k-points) and 11 s (bands at 78 k-points) on 16 vCPUs (Intel Xeon).", "r²SCAN+rVV10+SOC single point with band energies, 2 runs (12 atoms, 24 k-points): 14 s (bands at 11 k-points) and 31 s (with a search for the band edges over many further k-points) on 16 vCPUs (Intel Xeon).", "Together these used 23 vCPU-minutes."]}}